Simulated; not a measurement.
{"series": "recombinative desorption, as the cover of the other sites changes (reaction: H* + Br* → HBr(g); crystal: Ge; face: (001)-2×1; at neighbouring atoms of two dimers in one row (Ge–H and Sn–Br))", "what_changes": "the cover of the other sites", "about": "These values are gathered from the members' own records, and the series may have further members that aren't given here. A pair of members is compared in the methods that have both. The methods disagree on it if two put it in opposite orders, each by more than any stated margin, and it's otherwise too close to tell if one is within that margin. Signs are counted likewise. A percentage is null where the mean size is within the margin. Agreement between methods doesn't show that they're right.", "quantities": [{"quantity": "the largest rise on the whole way from the reactants to the products, any desorption included, in eV", "methods_and_checks": [{"for": ["H"], "about": "Plane-wave PAW DFT on slabs in the DFT code, with no zero-point terms. A learned potential proposed the structures, r²SCAN+rVV10 converged them, and any other method is a single point on those. This sort of step missed our check against measurements. Against 6 measured barriers to the desorption of H₂ from Si, Ge and diamond, and of HCl and HBr from Ge, with zero-point terms added and the lowest of our mechanisms for each, r²SCAN+rVV10 was off by 0.33 eV on average (15% of their mean size), and too high in 4. On the same structures the error was 0.34 eV (15%) in HSE06-D3(BJ), 0.43 eV (19%) in rev-vdW-DF2, 0.49 eV (21%) in RPBE. Of 8 differences over 0.3 eV between those cases, r²SCAN+rVV10 had the right sign in 8, and was off by 0.63 eV (39%) on average. Most of the references rest on desorption peaks with an assumed prefactor, and are uncertain by about 15%. The largest misses, on diamond, are each for one mechanism. RPBE has no dispersion term, so can put a state that dispersion binds, as it does a large adsorbed molecule, far too high. The methods' agreement is therefore also counted without it. A value “on a cluster” is a hybrid's on the slab, corrected to the named method on a cluster that is cut from it, and so isn't independent of that hybrid's."}, {"for": ["none"], "about": "Plane-wave PAW DFT on slabs in the DFT code, with no zero-point terms. A learned potential proposed the structures, r²SCAN+rVV10 converged them, and any other method is a single point on those. This sort of step missed our check against measurements. Against 6 measured barriers to the desorption of H₂ from Si, Ge and diamond, and of HCl and HBr from Ge, with zero-point terms added and the lowest of our mechanisms for each, r²SCAN+rVV10 was off by 0.33 eV on average (15% of their mean size), and too high in 4. On the same structures the error was 0.34 eV (15%) in HSE06-D3(BJ), 0.43 eV (19%) in rev-vdW-DF2, 0.49 eV (21%) in RPBE. Of 8 differences over 0.3 eV between those cases, r²SCAN+rVV10 had the right sign in 8, and was off by 0.63 eV (39%) on average. Most of the references rest on desorption peaks with an assumed prefactor, and are uncertain by about 15%. The largest misses, on diamond, are each for one mechanism. RPBE has no dispersion term, so can put a state that dispersion binds, as it does a large adsorbed molecule, far too high. The methods' agreement is therefore also counted without it."}], "members": [{"member": "H", "note": "No saddle was found.", "r²SCAN+rVV10": 2.36, "HSE06-D3(BJ)": 2.39, "rev-vdW-DF2": 1.9, "RPBE": 1.94, "ωB97M-V on a cluster": 2.47}, {"member": "none", "note": "No saddle was found.", "r²SCAN+rVV10": 1.87, "HSE06-D3(BJ)": 1.84, "rev-vdW-DF2": 1.51, "RPBE": 1.2}], "agreement": {"margin": 0.03, "all methods but RPBE and ωB97M-V on a cluster": {"on_each_member's_sign": {"agree": 2, "disagree": 0}, "on_each_pair's_order": {"agree": 1, "disagree": 0}}, "all methods": {"on_each_member's_sign": {"agree": 2, "disagree": 0}, "on_each_pair's_order": {"agree": 1, "disagree": 0}}, "HSE06-D3(BJ) against r²SCAN+rVV10": {"on_each_member's_sign": {"agree": 2, "disagree": 0}, "on_each_pair's_order": {"agree": 1, "disagree": 0}, "mean_difference": 0.0, "mean_absolute_difference_as_percent_of_the_mean_size": 1.4, "mean_absolute_difference_in_changes_between_members_as_percent_of_their_mean_size": 12.2}, "rev-vdW-DF2 against r²SCAN+rVV10": {"on_each_member's_sign": {"agree": 2, "disagree": 0}, "on_each_pair's_order": {"agree": 1, "disagree": 0}, "mean_difference": -0.41, "mean_absolute_difference_as_percent_of_the_mean_size": 19.4, "mean_absolute_difference_in_changes_between_members_as_percent_of_their_mean_size": 20.4}, "RPBE against r²SCAN+rVV10": {"on_each_member's_sign": {"agree": 2, "disagree": 0}, "on_each_pair's_order": {"agree": 1, "disagree": 0}, "mean_difference": -0.545, "mean_absolute_difference_as_percent_of_the_mean_size": 25.8, "mean_absolute_difference_in_changes_between_members_as_percent_of_their_mean_size": 51.0}}}, {"quantity": "the reaction energy, in eV", "methods_and_checks": [{"for": ["H"], "about": "Plane-wave PAW DFT on slabs in the DFT code, with no zero-point terms. A learned potential proposed the structures, r²SCAN+rVV10 converged them, and any other method is a single point on those. This sort of step missed our check against measurements. Against 6 measured barriers to the desorption of H₂ from Si, Ge and diamond, and of HCl and HBr from Ge, with zero-point terms added and the lowest of our mechanisms for each, r²SCAN+rVV10 was off by 0.33 eV on average (15% of their mean size), and too high in 4. On the same structures the error was 0.34 eV (15%) in HSE06-D3(BJ), 0.43 eV (19%) in rev-vdW-DF2, 0.49 eV (21%) in RPBE. Of 8 differences over 0.3 eV between those cases, r²SCAN+rVV10 had the right sign in 8, and was off by 0.63 eV (39%) on average. Most of the references rest on desorption peaks with an assumed prefactor, and are uncertain by about 15%. The largest misses, on diamond, are each for one mechanism. RPBE has no dispersion term, so can put a state that dispersion binds, as it does a large adsorbed molecule, far too high. The methods' agreement is therefore also counted without it. A value “on a cluster” is a hybrid's on the slab, corrected to the named method on a cluster that is cut from it, and so isn't independent of that hybrid's."}, {"for": ["none"], "about": "Plane-wave PAW DFT on slabs in the DFT code, with no zero-point terms. A learned potential proposed the structures, r²SCAN+rVV10 converged them, and any other method is a single point on those. This sort of step missed our check against measurements. Against 6 measured barriers to the desorption of H₂ from Si, Ge and diamond, and of HCl and HBr from Ge, with zero-point terms added and the lowest of our mechanisms for each, r²SCAN+rVV10 was off by 0.33 eV on average (15% of their mean size), and too high in 4. On the same structures the error was 0.34 eV (15%) in HSE06-D3(BJ), 0.43 eV (19%) in rev-vdW-DF2, 0.49 eV (21%) in RPBE. Of 8 differences over 0.3 eV between those cases, r²SCAN+rVV10 had the right sign in 8, and was off by 0.63 eV (39%) on average. Most of the references rest on desorption peaks with an assumed prefactor, and are uncertain by about 15%. The largest misses, on diamond, are each for one mechanism. RPBE has no dispersion term, so can put a state that dispersion binds, as it does a large adsorbed molecule, far too high. The methods' agreement is therefore also counted without it."}], "members": [{"member": "H", "r²SCAN+rVV10": 2.36, "HSE06-D3(BJ)": 2.39, "rev-vdW-DF2": 1.9, "RPBE": 1.64, "ωB97M-V on a cluster": 2.47}, {"member": "none", "r²SCAN+rVV10": 1.87, "HSE06-D3(BJ)": 1.84, "rev-vdW-DF2": 1.51, "RPBE": 1.2}], "agreement": {"margin": 0.03, "all methods but RPBE and ωB97M-V on a cluster": {"on_each_member's_sign": {"agree": 2, "disagree": 0}, "on_each_pair's_order": {"agree": 1, "disagree": 0}}, "all methods": {"on_each_member's_sign": {"agree": 2, "disagree": 0}, "on_each_pair's_order": {"agree": 1, "disagree": 0}}, "HSE06-D3(BJ) against r²SCAN+rVV10": {"on_each_member's_sign": {"agree": 2, "disagree": 0}, "on_each_pair's_order": {"agree": 1, "disagree": 0}, "mean_difference": 0.0, "mean_absolute_difference_as_percent_of_the_mean_size": 1.4, "mean_absolute_difference_in_changes_between_members_as_percent_of_their_mean_size": 12.2}, "rev-vdW-DF2 against r²SCAN+rVV10": {"on_each_member's_sign": {"agree": 2, "disagree": 0}, "on_each_pair's_order": {"agree": 1, "disagree": 0}, "mean_difference": -0.41, "mean_absolute_difference_as_percent_of_the_mean_size": 19.4, "mean_absolute_difference_in_changes_between_members_as_percent_of_their_mean_size": 20.4}, "RPBE against r²SCAN+rVV10": {"on_each_member's_sign": {"agree": 2, "disagree": 0}, "on_each_pair's_order": {"agree": 1, "disagree": 0}, "mean_difference": -0.695, "mean_absolute_difference_as_percent_of_the_mean_size": 32.9, "mean_absolute_difference_in_changes_between_members_as_percent_of_their_mean_size": 10.2}}}]}